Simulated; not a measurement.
{"formula": "Ta4Au2CN", "space_group": "P-3m1", "property": "optical response and colour of a metal", "method": {"name": "r²SCAN", "program": "dft", "known_error": "In our tests on 21 metals, its reflectance near 633 nm missed the measured one by 4 percentage points in the median, but by 19 to 28 in copper, TiN and AuAl₂, and in an earlier test by 38 in VN."}, "notes": ["The spectrum is that of independent particles, without local fields or spin–orbit coupling. The free electrons' damping isn't calculated, but taken as 0.1 eV. The transitions between bands are smeared by 0.1 eV, and their lifetimes, which would smooth peaks and dips, are left out.", "A reflectance is a flat surface's at normal incidence, and the colour is that of its mirror reflection in daylight. They and ε are means over polarisations. The film is free-standing and has that mean ε, and the sunlight is AM1.5G. The sphere is far smaller than the wavelength, and a value for a range is a mean over photon energy. The dip is the lowest clear local minimum from 390 to 750 nm, and its place is only rough.", "r²SCAN puts the filled d bands of Au too high, so any transitions from them begin too low, in a true metal by some tenths of an eV.", "The lowest plasmon is taken as the first energy at which ε₁ rises through zero with an ε₂ under 2, or under 5 if that zero is sharp. The strongest peak of energy loss can lie far higher. Over 8 eV ε₁ often grazes zero, so the plasmon can be many eV wide, and another zero could have counted. Its energy hasn't been tested against measurement."], "values": {"unscreened_plasma_energy_of_free_electrons_eV": 4.62, "least_unscreened_plasma_energy_over_polarisations_eV": 3.81, "polarisation_of_plasmon_and_onset": "across c", "lowest_plasmon_eV": 17.8, "interband_onset_eV": null, "reflectance_percent": {"450 nm": 49, "550 nm": 52, "633 nm": 56, "650 nm": 56}, "permittivity_at_633_nm": {"ε1": 1.3, "ε2": 23}, "dip_in_reflectance": {"wavelength_nm": 480, "reflectance_percent": 48}, "interband_ε2": {"0.5 eV": 56, "0.75 eV": 29, "1 eV": 20, "1.25 eV": 22, "1.5 eV": 25, "2 eV": 22, "3 eV": 18, "5 eV": 8.5}, "colour_CIELAB": {"L*": 78, "a*": 2, "b*": 4, "C*": 4}, "sunlight_absorbed_by_an_opaque_piece_percent": 43, "daylight_through_a_10_nm_film_percent": 22, "width_of_hyperbolic_range_eV": 0.0, "absorption_of_a_small_sphere_in_water_um2_per_um3": {"400 to 700 nm": 12, "700 to 1350 nm": 5.2}, "mean_interband_ε2_from_800_to_2500_nm": 27}, "structure": {"cell": {"a": 3.15, "c": 13.613}, "sites": [["Ta", "2d", "1/3", "2/3", 0.0874], ["Ta", "2d", "1/3", "2/3", 0.4156], ["Au", "2d", "1/3", "2/3", 0.7473], ["C", "1a", 0, 0, 0], ["N", "1b", 0, 0, 0.5]], "relaxed_in": "r²SCAN", "starting_structure": "a calculated one from the Open Quantum Materials Database"}, "ground_state": {"method": "r²SCAN", "program": "dft", "energy_above_hull_meV_per_atom": 103, "magnetic_order": "none"}, "notes_on_the_results": {"notes": ["The free electrons' plasma energy is 4.62 eV (5.0 across c and 3.8 along c). The plasmon is given for light polarised across c, where the crystal conducts best. That polarisation's ε₁ first rises through zero at 1.08 eV, but with an ε₂ of 25 that is too damped to count as a plasmon. The lowest zero that is sharp, or has little loss, is the plasmon at 17.80 eV.", "Up to 8 eV, the mean ε₂ of the transitions between bands has a local peak of 28 at 1.7 eV. For light polarised across c, the ε₂ of the transitions between bands is already over 1 at 0.3 eV, the lowest energy that is looked at, so no onset is given. A clear window, in which it stays under 1 just above the plasmon, is looked for only where the plasmon lies under 5 eV.", "At 633 nm, by axis, ε is −2.4 + 24i across c and 8.6 + 22i along c. Depending on the polarisation, it reflects 58% across c and 51% along c, a contrast of 8 points by the unrounded values.", "The absorption of a small sphere of it in water has no strong, clear peak between 0.5 and 5 eV, but rises to 50 μm² per μm³ by 5 eV. The sphere's plasmon needs ε₁ near −3.5 and a small ε₂.", "From 5.74 eV to 7.60 eV, ε₁ is negative for one polarisation and positive for another, and that is the widest of several such stretches. But to count as hyperbolic it has to be larger in size than ε₂ in both, and no such range is 0.05 eV wide. Within that stretch it comes nearest at 7.43 eV, where ε is −1.0 + 6.5i across c and 1.6 + 10i along c."]}, "run_times": {"this_property": ["r²SCAN single point with independent-particle optics (8 atoms, 784 k-points, 109 bands, k·p interpolation between the k-points): 71 s on 4 vCPUs (AMD EPYC)."]}}